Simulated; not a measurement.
{"formula": "PbSbO2Br", "space_group": "Cmcm", "property": "effective masses", "method": {"name": "r²SCAN without spin–orbit coupling or phonons, as the bare bands' conductivity masses, averaged over each edge's carriers at 300 K", "program": "The DFT code and BoltzTraP2 26.3.1", "known_error": "Without spin–orbit coupling, masses in compounds of Tl, Pb, Bi, Po or At can be far off, and in our tests on two lead chalcogenides were about four times the measured ones or more."}, "notes": ["A carrier's mass is the harmonic mean over directions.", "The distance to the next band is the least at one k-point, among the states within 0.1 eV of the edge.", "Spin–orbit coupling on its heavy atoms can change the masses markedly.", "Coordinates of k are in the reciprocal axes of the conventional cell.", "The remaining notes are on the crystal's structure and ground state.", "The gap in r²SCAN is typically 20 to 30% too narrow, by our tests.", "With spin–orbit coupling a gap in r²SCAN is usually too narrow, so it needn't be nearer the real one than the gap without."], "caution": "Some of these results are doubtful; see the notes after them.", "structure": {"cell": {"a": 5.694, "b": 12.879, "c": 5.503}, "sites": [["Pb", "4c", 0, 0.1112, 0.25], ["Sb", "4c", 0, 0.4249, 0.25], ["O", "8e", 0.2757, 0, 0], ["Br", "4c", 0, 0.7561, 0.25]], "relaxed_in": "r²SCAN", "starting_structure": "a calculated one from the Materials Project"}, "values": {"electron_mass_mₑ": 0.34, "electron_masses_by_direction_mₑ": {"along c": 0.27, "along a": 0.31, "along b": 0.52}, "electron_density_of_states_mass_mₑ": 0.34, "effective_density_of_conduction_states_at_300_K_per_cm3": 5e+18, "conduction_bottom_at": "Γ", "distance_to_the_next_conduction_band_eV": 0.29, "hole_mass_mₑ": 1.9, "hole_masses_by_direction_mₑ": {"along b": 1.7, "along c": 1.9, "along a": 1.9}, "hole_density_of_states_mass_mₑ": 6.0, "effective_density_of_valence_states_at_300_K_per_cm3": 3.7e+20, "valence_top_at": "Γ", "distance_to_the_next_valence_band_eV": 0.05}, "ground_state": {"method": "r²SCAN", "program": "dft", "energy_above_hull_meV_per_atom": 0, "magnetic_order": "none"}, "notes_on_the_results": {"notes": ["With spin–orbit coupling the valence top is at a point near k = (0.35, 1, 0.37), so the holes' masses may differ from these."]}, "run_times": {"this_property": ["r²SCAN single point with band energies, 2 runs (10 atoms, 48 k-points): 10 s (bands at 1 k-point) and 17 s (bands at 58 k-points) on 4 vCPUs (Intel Xeon).", "r²SCAN single point with band energies, 5 runs (10 atoms, 48 k-points): from 7 s (bands at 255 k-points) to 37 s (bands at 277 k-points) on 16 vCPUs, summing to 81 s.", "BoltzTraP2, band interpolation and Boltzmann transport (10 atoms, 4 bands, 812 irreducible k-points): 29 s on 4 vCPUs (AMD EPYC).", "Together these used 25 vCPU-minutes."]}}